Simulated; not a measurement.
{"formula": "OsC4O4Cl2", "space_group": "C2/c", "property": "refractive index and optical absorption", "method": {"name": "r²SCAN+rVV10 by independent particles, moved to HSE06's gap, without excitons, local fields, phonons or spin–orbit coupling", "program": "dft", "known_error": "In our tests on three crystals of molecules or rare-gas atoms the refractive index was 6 to 9% too high, partly because their relaxed cells are denser than the measured ones."}, "notes": ["If p, d or f levels of Os form a band edge, spin–orbit coupling mixes them, which can brighten a weak or forbidden transition, though not one that parity forbids, and can shrink the spread between polarisations.", "If this gap lies between the filled and the empty d levels of Os, excitations within that shell can absorb light far below it.", "The onsets rest on HSE06's gap, which is too narrow in such crystals, and leave out excitons, which lower a real edge and so take back much of that error, or reverse it. In our two tests, that gap lay 0.3 and 0.4 eV above the measured edge of absorption.", "The remaining notes are on the crystal's structure and ground state.", "In a crystal of molecules, the gap in r²SCAN+rVV10 was typically 35 to 45% narrower than by G₀W₀ in our tests."], "caution": "Some of these results are doubtful; see the notes after them.", "values": {"refractive_index_at_long_wavelengths": 1.87, "electronic_permittivity": 3.5, "refractive_index_at_589_nm": 1.92, "refractive_index_at_589_nm_by_polarisation": {"along b": 1.9, "nearly perpendicular to the ab plane": 1.91, "at 8° from a": 1.95}, "birefringence_at_long_wavelengths": 0.038, "birefringence_at_589_nm": 0.046, "abbe_number": 25, "onset_of_direct_absorption_at_1_per_μm_eV": 4.29, "onset_above_band_gap_eV": 0.07, "onset_of_direct_absorption_at_10_per_μm_eV": 4.54, "direct_absorption_at_589_nm_per_μm": 0, "efficiency_of_an_ideal_solar_cell_0.5_μm_thick_by_direct_absorption_percent": 0.0}, "structure": {"cell": {"a": 6.549, "b": 10.159, "c": 11.418, "beta": 96.11}, "sites": [["Os", "4e", 0, 0.0703, 0.25], ["C", "8f", 0.0919, 0.2024, 0.1499], ["C", "8f", 0.2257, 0.4339, 0.6587], ["O", "8f", 0.0646, 0.4335, 0.6124], ["O", "8f", 0.1426, 0.2844, 0.0918], ["Cl", "8f", 0.1297, 0.8972, 0.1302]], "relaxed_in": "r²SCAN+rVV10", "starting_structure": "a measured one from the Crystallography Open Database"}, "ground_state": {"method": "r²SCAN+rVV10", "program": "dft", "energy_above_hull_meV_per_atom": 98, "magnetic_order": "none"}, "notes_on_the_results": {"notes": ["Every transition is moved up by 0.96 eV, which makes the least direct gap 4.23 eV, as in HSE06. That is also its band gap, to within 0.02 eV.", "The transition across r²SCAN+rVV10's least direct gap, at Γ, is weak: its Kane energy 2|p|²/m is 0.08 eV, as a mean over polarisations. That is summed over the 3 transitions within about 0.03 eV of the lowest. The first transition at that point whose mean Kane energy is 1 eV or more lies 1.62 eV higher.", "Some polarisation reaches 1 per μm at 4.23 eV, and at 4.47 eV all of them do, a spread of 0.24 eV. The first polarisation lies at 41° from a and the last along b, 90° apart.", "Up to 11 eV, the mean ε₂, smoothed by 0.1 eV, has peaks of 2.0 at 4.8 eV, 8.1 at 6.8 eV and 4.7 at 8.2 eV.", "Spin–orbit coupling, which is left out, narrows the least direct gap by 0.09 eV, and may move the onsets by as much."]}, "run_times": {"this_property": ["HSE06 single point with band energies (22 atoms, 18 k-points, bands at 5 k-points): 23 s on 16 vCPUs (Intel Xeon).", "r²SCAN+rVV10 single point with independent-particle optics (22 atoms, 42 k-points, 156 bands, k·p interpolation between the k-points): 1.8 min on 4 vCPUs (Intel Xeon).", "r²SCAN+rVV10 single point with independent-particle optics (22 atoms, 42 k-points, 1 k-point for the optics, 48 empty bands): 20 s on 16 vCPUs (Intel Xeon).", "Together these used 19 vCPU-minutes."]}}